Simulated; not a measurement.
{"formula": "TiNbPd4", "space_group": "Pmmm", "property": "electric field gradients and quadrupole couplings", "method": {"name": "r²SCAN", "program": "our DFT code", "known_error": "In our tests on 74 crystals, 83 quadrupole couplings of various elements lay typically 10% from the measured ones, and within 25% four times in five, though small ones can be far off."}, "notes": ["The gradients are for atoms at rest. Vzz is the tensor's principal value of largest size. A coupling is the size of eQVzz/h, for the isotope's tabulated quadrupole moment Q (Stone, IAEA, INDC(NDS)-0833, 2021). A site's number counts its element's sites in the structure's order."], "caution": "Some of these results are doubtful; see the notes after them.", "values": {"sites": {"Ti": {"Vzz_1e21_V_per_m2": 1.71, "asymmetry": 0.42, "isotope": "49Ti", "quadrupole_coupling_size_MHz": 10.2, "highest_NQR_line_MHz": 2.14}, "Nb": {"Vzz_1e21_V_per_m2": -3.68, "asymmetry": 0.53, "Vzz_axis": "along b", "isotope": "93Nb", "quadrupole_coupling_size_MHz": 28.4, "highest_NQR_line_MHz": 4.63}, "Pd1": {"Vzz_1e21_V_per_m2": 5.37, "asymmetry": 0.14, "isotope": "105Pd", "quadrupole_coupling_size_MHz": 85.7, "highest_NQR_line_MHz": 25.6}, "Pd2": {"Vzz_1e21_V_per_m2": 6.55, "asymmetry": 0.56, "isotope": "105Pd", "quadrupole_coupling_size_MHz": 105, "highest_NQR_line_MHz": 29.8}}}, "structure": {"cell": {"a": 2.902, "b": 3.744, "c": 8.482}, "sites": [["Ti", "1a", 0, 0, 0], ["Nb", "1h", 0.5, 0.5, 0.5], ["Pd", "2q", 0, 0, 0.3337], ["Pd", "2t", 0.5, 0.5, 0.1609]], "relaxed_in": "r²SCAN", "starting_structure": "a calculated one from the Alexandria database"}, "ground_state": {"method": "r²SCAN", "program": "our DFT code", "energy_above_hull_meV_per_atom": 26, "magnetic_order": "none"}, "notes_on_the_results": {"notes": ["By Löwdin's projections, Nb's d orbitals hold 4.17 electrons, and dxy + dx²−y² − (dxz + dyz)/2 − dz² is +0.09, with z along the axis of Vzz. These counts move charge from anions to cations, so they compare only between sites with like neighbours, and to about 0.03 electron. A positive imbalance makes Vzz more positive, but uneven p orbitals, which aren't counted, often outweigh it.", "The gradient at Pd1 and Pd2 is what is left of large parts that cancel. In our repeats of gradients over 0.3 × 10²¹ V/m² that passed our other checks, our DFT code's and VASP's sizes differed by over a quarter at 3 of 36 sites of Pd and 12 of 55 of Pt.", "At Ti, Pd1 and Pd2, a coarser mesh of k-points may change the gradient by up to a quarter, or by 0.04 × 10²¹ V/m² where it is small."]}, "run_times": {"this_property": ["Our DFT code, r²SCAN single point with electric field gradients (6 atoms, 4,200 k-points): 21 s on 16 vCPUs (AMD EPYC).", "Our DFT code, r²SCAN single point with electric field gradients (6 atoms, 2,080 k-points): 35 s on 4 vCPUs (AMD EPYC).", "Our DFT code, r²SCAN single point (6 atoms, 980 k-points): 19 s on 4 vCPUs (Intel Xeon).", "Together these used 9.2 vCPU-minutes."]}}